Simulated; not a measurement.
{"formula": "SrV3(BO3)4", "space_group": "P1", "property": "effective masses", "method": {"name": "r²SCAN+U without spin–orbit coupling or phonons, as the bare bands' conductivity masses, averaged over each edge's carriers at 300 K", "program": "The DFT code and BoltzTraP2 26.3.1"}, "notes": ["A carrier's mass is the harmonic mean over directions.", "The distance to the next band is the least at one k-point, among the states within 0.1 eV of the edge.", "A density-of-states mass is that of one band with both spins which would hold as many carriers.", "The moments are held in their order, which a real crystal may have lost at 300 K. Another order, even of nearly the same energy, can halve or double a heavy mass.", "These masses can depend strongly on the U, and with the same U two codes differed by a quarter in one of our tests. Real carriers in such a crystal may hop as small polarons, which are left out.", "Coordinates of k are in the reciprocal axes of the conventional cell.", "The remaining notes are on the crystal's structure and ground state.", "In our tests on oxides, the gap in r²SCAN with a U missed measured ones by 0.5 eV on average, and was about as often too wide as too narrow.", "r²SCAN+U can choose the wrong magnetic order, or give one to a crystal that really has none.", "With a U, an order of the d orbitals can distort a crystal far more than it really does."], "caution": "Some of these results are doubtful; see the notes after them.", "values": {"electron_mass_mₑ": 22, "electron_masses_by_direction_mₑ": {"at 3° from [1−10]": 17, "at 12° from [11−1]": 20, "along [111]": 41}, "electron_density_of_states_mass_mₑ": 10, "effective_density_of_conduction_states_at_300_K_per_cm3": 8.4e+20, "conduction_bottom_at": "near k = (0.36, 0.02, −0.32)", "distance_to_the_next_conduction_band_of_its_spin_eV": 0.63, "distance_to_the_conduction_bottom_of_the_other_spin_eV": 1.76, "hole_mass_mₑ": 7.0, "hole_masses_by_direction_mₑ": {"at 4° from [10−1]": 3.7, "at 4° from [101]": 7.2, "at 3° from the normal to the ac plane": 44}, "hole_density_of_states_mass_mₑ": 6.3, "effective_density_of_valence_states_at_300_K_per_cm3": 3.9e+20, "valence_top_at": "near k = (−0.22, 0.46, 0.3)", "distance_to_the_next_valence_band_of_its_spin_eV": 0.07, "distance_to_the_valence_top_of_the_other_spin_eV": 1.7}, "structure": {"cell": {"a": 6.04, "b": 6.106, "c": 6.133, "alpha": 103.89, "beta": 104.14, "gamma": 103.39}, "sites": [["Sr", "1a", 0, 0, 0], ["V", "1a", 0.4442, 0.9957, 0.5535], ["V", "1a", 0.5565, 0.4377, 0.9946], ["V", "1a", 0.9946, 0.544, 0.443], ["B", "1a", 0.0586, 0.4969, 0.938], ["B", "1a", 0.5, 0.9352, 0.0574], ["B", "1a", 0.5017, 0.4968, 0.503], ["B", "1a", 0.9418, 0.0525, 0.4983], ["O", "1a", 0.0278, 0.6155, 0.7806], ["O", "1a", 0.0888, 0.9073, 0.494], ["O", "1a", 0.2336, 0.3874, 0.9733], ["O", "1a", 0.3524, 0.6342, 0.4968], ["O", "1a", 0.3898, 0.9741, 0.2243], ["O", "1a", 0.5, 0.0802, 0.9104], ["O", "1a", 0.5034, 0.3525, 0.6486], ["O", "1a", 0.6143, 0.7681, 0.0246], ["O", "1a", 0.649, 0.4967, 0.3612], ["O", "1a", 0.7759, 0.0187, 0.6116], ["O", "1a", 0.9058, 0.4814, 0.0757], ["O", "1a", 0.9709, 0.2189, 0.3859]], "relaxed_in": "r²SCAN+U (U = 1 eV on V)", "starting_structure": "a calculated one from the Alexandria database"}, "ground_state": {"method": "r²SCAN+U", "program": "dft", "energy_above_hull_meV_per_atom": 43, "magnetic_order": "ferromagnetic"}, "notes_on_the_results": {"notes": ["HSE06 puts the conduction bottom at zone-boundary point k = (0.5, 0, 0), so the electrons' masses may differ from these.", "HSE06 puts the valence top near k = (−0.5, 0.37, 0.13), so the holes' masses may differ from these.", "The gap of these bands, 0.11 eV, is well under HSE06's, 1.02, but HSE06 can overstate the gaps of such compounds, so either may be the nearer.", "The real crystal may be a metal, without these band edges.", "The remaining notes are on the crystal's structure and ground state.", "The crystal's relaxation began in space group R32 with 20 atoms in the primitive cell, and didn't keep that symmetry."], "on_the_method": {"known_error": "We have no test on magnets or on bands as narrow as its electrons' and holes', whose masses depend strongly on the functional and the U, and whose real carriers often hop as small polarons."}}, "run_times": {"this_property": ["r²SCAN+U single point with band energies, 5 runs (20 atoms, 8×8×8 k-mesh, spin-polarised): from 88 s (bands at 2 k-points) to 3.3 min (bands at 320 k-points) on 16 vCPUs (AMD EPYC), summing to 11 min.", "BoltzTraP2, band interpolation and Boltzmann transport (20 atoms, 5 bands, 400 irreducible k-points): 5 s on 4 vCPUs (Intel Xeon).", "Together these used 3.0 vCPU-hours."]}}